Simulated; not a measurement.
{"formula": "Ba2Pt4InGa3", "space_group": "P-4m2", "property": "optical response and colour of a metal", "method": {"name": "r²SCAN", "program": "dft", "known_error": "In our tests on 21 metals, its reflectance near 633 nm missed the measured one by 4 percentage points in the median, but by 19 to 28 in copper, TiN and AuAl₂, and in an earlier test by 38 in VN."}, "notes": ["The spectrum is that of independent particles, without local fields or spin–orbit coupling. The free electrons' damping isn't calculated, but taken as 0.1 eV. The transitions between bands are smeared by 0.1 eV, and their lifetimes, which would smooth peaks and dips, are left out.", "A reflectance is a flat surface's at normal incidence, and the colour is that of its mirror reflection in daylight. They and ε are means over polarisations. The film is free-standing and has that mean ε, and the sunlight is AM1.5G. The sphere is far smaller than the wavelength, and a value for a range is a mean over photon energy. The dip is the lowest clear local minimum from 390 to 750 nm, and its place is only rough.", "The lowest plasmon is taken as the first energy at which ε₁ rises through zero with an ε₂ under 2, or under 5 if that zero is sharp. The strongest peak of energy loss can lie far higher. Over 8 eV ε₁ often grazes zero, so the plasmon can be many eV wide, and another zero could have counted. Its energy hasn't been tested against measurement."], "values": {"unscreened_plasma_energy_of_free_electrons_eV": 4.62, "least_unscreened_plasma_energy_over_polarisations_eV": 3.03, "polarisation_of_plasmon_and_onset": "across c", "lowest_plasmon_eV": 11.82, "interband_onset_eV": null, "reflectance_percent": {"450 nm": 41, "550 nm": 60, "633 nm": 65, "650 nm": 65}, "permittivity_at_633_nm": {"ε1": -10, "ε2": 15}, "dip_in_reflectance": {"wavelength_nm": 440, "reflectance_percent": 38}, "interband_ε2": {"0.5 eV": 58, "0.75 eV": 54, "1 eV": 30, "1.25 eV": 24, "1.5 eV": 21, "2 eV": 14, "3 eV": 8.7, "5 eV": 5.7}, "plasmonic_quality_−ε1/ε2_at_633_nm": 0.65, "colour_CIELAB": {"L*": 82, "a*": -1, "b*": 16, "C*": 16}, "sunlight_absorbed_by_an_opaque_piece_percent": 36, "daylight_through_a_10_nm_film_percent": 36, "width_of_hyperbolic_range_eV": 0.0, "absorption_of_a_small_sphere_in_water_um2_per_um3": {"400 to 700 nm": 26, "700 to 1350 nm": 5.7}, "mean_interband_ε2_from_800_to_2500_nm": 36}, "structure": {"cell": {"a": 4.551, "c": 10.526}, "sites": [["Ba", "2g", 0, 0.5, 0.2403], ["Pt", "1a", 0, 0, 0], ["Pt", "1b", 0.5, 0.5, 0], ["Pt", "2g", 0, 0.5, 0.6383], ["In", "1c", 0.5, 0.5, 0.5], ["Ga", "1d", 0, 0, 0.5], ["Ga", "2g", 0, 0.5, 0.8868]], "relaxed_in": "r²SCAN", "starting_structure": "a calculated one from the Alexandria database"}, "ground_state": {"method": "r²SCAN", "program": "dft", "energy_above_hull_meV_per_atom": 39, "magnetic_order": "none"}, "notes_on_the_results": {"notes": ["The free electrons' plasma energy is 4.62 eV (5.2 across c and 3.0 along c). The plasmon is given for light polarised across c, where the crystal conducts best. That polarisation's ε₁ first rises through zero at 5.20 eV, but with an ε₂ of 4.9 that is too damped to count as a plasmon. With such a loss a zero counts only if its width is under a fifth of its energy, and this one's width is more than that energy. The lowest zero that is sharp, or has little loss, is the plasmon at 11.82 eV.", "Up to 8 eV, the mean ε₂ of the transitions between bands has a local peak of 8.9 at 3.1 eV. For light polarised across c, the ε₂ of the transitions between bands is already over 1 at 0.3 eV, the lowest energy that is looked at, so no onset is given. A clear window, in which it stays under 1 just above the plasmon, is looked for only where the plasmon lies under 5 eV.", "At 633 nm, depending on the polarisation, it reflects 62% across c and 72% along c, a contrast of 10 points.", "Between 0.5 and 5 eV, a small sphere of it in water absorbs with its most prominent peak at 2.67 eV, where its cross-section for each volume is 43 μm² per μm³ and ε is −2.3 + 4.1i for the polarisation that absorbs most. By 5 eV that cross-section has risen further, to 68. The sphere's plasmon needs ε₁ near −3.5 and a small ε₂.", "From 3.60 eV to 5.16 eV, ε₁ is negative for one polarisation and positive for another, and that is the widest of several such stretches. But to count as hyperbolic it has to be larger in size than ε₂ in both, and no such range is 0.05 eV wide. Within that stretch it comes nearest at 3.89 eV, where ε is −1.8 + 6.0i across c and 1.6 + 5.3i along c."]}, "run_times": {"this_property": ["r²SCAN single point with independent-particle optics (10 atoms, 256 k-points, 128-point k-mesh for the optics, 168 bands, k·p interpolation between the k-points): 2.3 min on 4 vCPUs (AMD EPYC)."]}}